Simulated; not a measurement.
{"formula": "FeCo3", "space_group": "Fm-3m", "property": "plasma frequency and Fermi velocity", "method": {"name": "r²SCAN", "program": "The DFT code and BoltzTraP2 26.3.1", "known_error": "In our tests on 28 metals, its plasma frequencies missed the measured ones by 13% in the median and were mostly too high, most of all in the magnets Fe and FeSn, at 1.7 and 2.6 times the measured."}, "notes": ["BoltzTraP2 interpolated the bands from 165 irreducible k-points. The sums over the Fermi surface are at 300 K, without spin–orbit coupling. The plasma frequency is Drude's, unscreened. All electrons are taken to have one mean free path λ, which isn't calculated. Correlations that make electrons heavier are left out.", "These are the figures of the magnetic order that is given, and can change much with that order.", "The remaining notes are on the crystal's structure and ground state.", "r²SCAN puts the magnetic metals Cr, Fe and Co too low in energy beside many of their compounds, so one that has been made can seem unstable, most of all where that element is among its competing phases.", "r²SCAN can give a metal moments that are too large, or that the real one lacks, and can choose the wrong order."], "values": {"plasma_frequency_eV": 8.04, "rms_fermi_velocity_1e5_m_per_s": 5.67, "resistivity_times_mean_free_path_1e-16_ohm_m2": 5.52, "spin_polarisation_of_current_percent": 43}, "structure": {"cell": {"a": 5.634}, "sites": [["Fe", "4a", 0, 0, 0], ["Co", "4b", 0.5, 0.5, 0.5], ["Co", "8c", 0.25, 0.25, 0.25]], "relaxed_in": "r²SCAN", "starting_structure": "an ordered model of a disordered alloy, made by putting other elements into a structure from the Materials Project or the Crystallography Open Database and relaxing it with the learned potential PET-OMat"}, "ground_state": {"method": "r²SCAN", "program": "dft", "energy_above_hull_meV_per_atom": 29, "magnetic_order": "ferromagnetic"}, "notes_on_the_results": {"notes": ["The mean plasma frequency is 6.79 eV for the majority spin and 4.29 eV for the minority spin, which add in squares. In these sums the two spins have 0.13 and 0.73 states per eV and atom, with root-mean-square velocities of 12.4 and 3.28 × 10⁵ m/s. With one relaxation time, the current's spin polarisation is 43%, in favour of the majority spin."]}, "run_times": {"this_property": ["r²SCAN single point with band energies, 3 runs (4 atoms, 17×17×17 k-mesh, spin-polarised): from 12 s (bands at 72 k-points) to 19 s (bands at 320 k-points) on 4 vCPUs (AMD EPYC), summing to 47 s.", "BoltzTraP2, band interpolation and Boltzmann transport, 2 runs (4 atoms, 8 bands): 17 s (165 irreducible k-points) and 18 s (72 irreducible k-points) on 4 vCPUs (AMD EPYC).", "Together these used 5.5 vCPU-minutes."]}}